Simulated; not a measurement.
{"formula": "Ca2Pd5Sb2", "space_group": "P4/mmm", "property": "Bader charges", "method": {"name": "r²SCAN, with Bader's analysis of the density", "program": "our DFT code", "known_error": "In our tests on over 100 crystals, our DFT code's and VASP's mean charges of an element differed by 0.01 e in the median, and by about 0.3 e at most, in perchlorates, where our DFT code's match a calculation with all the electrons."}, "notes": ["Sites are numbered by element in the order of the structure's list, and are given only where an element's atoms differ by 0.05 e or more.", "A Bader charge is not an oxidation state: in a salt it's usually smaller, and in an alloy it also counts how the atoms share the space.", "Our own script averages the atoms' charges, and gives any maximum of the density on a bond between two like atoms of a non-metal or metalloid to those atoms.", "Electrons between the atoms, as in an electride, count as an atom's unless the density has a maximum there.", "The values leave out spin–orbit coupling."], "structure": {"cell": {"a": 4.608, "c": 8.69}, "sites": [["Ca", "1a", 0, 0, 0], ["Ca", "1b", 0, 0, 0.5], ["Pd", "1c", 0.5, 0.5, 0], ["Pd", "4i", 0, 0.5, 0.2016], ["Sb", "2h", 0.5, 0.5, 0.3347]], "relaxed_in": "r²SCAN", "starting_structure": "a calculated one from the Alexandria database"}, "values": {"mean_charges_e": {"Ca": 1.43, "Pd": -0.57, "Sb": 0.0}, "charges_of_unlike_sites_e": {"Ca1": 1.36, "Ca2": 1.49, "Pd1": -0.45, "Pd2": -0.6}, "mean_basin_volumes_Å3": {"Ca": 13.8, "Pd": 21.4, "Sb": 24.9}}, "ground_state": {"method": "r²SCAN", "program": "our DFT code", "energy_above_hull_meV_per_atom": 98, "magnetic_order": "none"}, "run_times": {"this_property": ["Our DFT code, r²SCAN single point with Bader charges (9 atoms, 486 k-points): 27 s on 4 vCPUs (Intel Xeon)."]}}